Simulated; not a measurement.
{"film": "amorphous In–Ga–Zn oxide (In:Ga:Zn = 4:2:3)", "defect": "one added H", "method": "Plane-wave PAW DFT in VASP 6.6.1, with the potentials In_d, Ga_d_GW, Zn, O and H, at 450 eV, in a periodic amorphous cell of about 72 metal atoms, made self-consistent at the one k-point (¼, ¼, ¼). Each run begins with a rough one in PBEsol, which in a charged cell gives a BRMIX warning, as it starts from neutral atoms. Every run is a single point at a structure that r²SCAN relaxed in our DFT code, in a cell that a learned potential had quenched. A defect's structure is a minimum from a search about one site. It needn't be the lowest there, nor its charge the stable one. The cell has one defect for about 100 O, and a uniform background cancels any charge. Its O are matched to the perfect film's by the least movement, which also names any vacant site, and a distance from the defect is from the nearest of that site and its H. r²SCAN and LAK are meta-GGAs, and HSE06 is a screened hybrid. A quadrupole coupling, as NMR sees it, is C_Q = eQV_zz/h, where V_zz is the largest principal value in size of the electric field gradient at the nucleus, with the atoms at rest and no spin. η is that tensor's asymmetry, from 0 to 1, and near 1 the sign of C_Q means little. Q is 2.85783 for ²H, −25.58 for ¹⁷O, 772 for ¹¹⁵In, 107 for ⁷¹Ga and 122 for ⁶⁷Zn, in mb (Pyykkö, Mol. Phys. 116, 1328, 2018), the last good to 8%. The cores are frozen, so their polarisation is left out. The atoms described are any H, any hydroxyl's O, the nearest metal to any H on metal and, where electrons are trapped, the nearby metal or pair of metals whose spheres gain most s electrons in r²SCAN. Beside an H, those must also match the metals that hold the electrons in our DFT code. If that leaves no O or no metal, the most changed one is added, which is that within 4 Å whose 1s level the defect moves most, up or down. In, Ga and Zn count as bonded to O within 2.65, 2.35 and 2.5 Å, and to H within 2.45, 2.2 and 2.25, and H to O within 1.3.", "film's_making": "The film is modelled by 6 cubic, periodic and stoichiometric cells of 168 atoms, with no surface and no hydrogen of their own. A learned potential cooled each from a melt, at 10 K/ps from 1,900 to 700 K, at no pressure. 2 more of this film's cells were dropped for beginning to crystallise. r²SCAN relaxed the cells to zero pressure, though a cube keeps a shear stress of about 1 GPa, and aged them: it put a vacancy (neutral, and +2) or a proton at each O, or a hydride beside each metal atom, relaxed, undid that and relaxed again, and kept any form that was over 0.04 eV lower with no O–O or metal–metal bond. A wider search can still find lower ones. A sputtered or ALD film isn't made so, and its structure may differ.", "known_errors": "Against PySCF's r²SCAN with all electrons in 11 small molecules, the gradients at In, Ga and Zn were on average 10 to 12% too small with the usual potentials, and 2 to 4% with semicore ones, which free the next s and p shells. With either they were about 4% too small at O, and 3% too large at H. In four cells of amorphous InGaZnO₄, semicore potentials raised In's by 10%, Ga's by 9% and Zn's by 4%. No value here is corrected for that. In five defects' cells with the usual potentials, a cutoff of 600 eV or four k-points moved an element's in r²SCAN by under 1% on average. No larger cell was tried, and no second code has repeated a film.", "lab_check": "Against seven measured couplings of Zn, Ga and O in crystalline oxides and hydroxides, r²SCAN's median miss was 20%, which misses our bar of 15%, LAK's 20% and HSE06's 18%. r²SCAN's were 20 to 26% too small at three Ga, 43% at the one Zn, and up to 17% too large at three O. With semicore potentials, which we tried afterwards, its median miss was 18%. We found none at In or H, or in a film.", "series": "Quadrupole couplings: added H atoms in amorphous In–Ga–Zn oxide (In:Ga:Zn = 4:2:3)", "cell": {"name": "cell 5, site 95", "atoms_with_no_defect": "In32 Ga16 Zn24 O96", "side_Å": 12.91, "film's_density_g/cm³": 6.04}, "charge": "+1", "hydrogen_is": "a hydroxyl", "atoms_within_4_Å_of_the_defect_or_described_below,_by_their_numbers_in_this_cell,_xyz_in_Å": "H 168: 0.00 0.00 0.00; O 115: -0.45 0.57 0.70; O 118: 0.67 -0.63 -1.32; Ga 37: -1.67 -0.88 1.64; In 25: 1.30 1.54 1.56; O 88: 2.46 -0.13 0.76; In 10: -0.74 2.24 -1.15; O 108: -1.91 -1.81 -0.03; Ga 34: 2.47 -0.57 -1.05; In 20: -0.35 -2.45 -1.27; O 81: -0.13 -1.90 2.25; Zn 50: -2.81 -0.50 -1.27; O 157: 0.63 3.13 0.12; Zn 60: 0.09 -0.21 -3.25; O 113: -1.53 -1.21 -2.64; O 155: -2.57 1.40 -1.53; O 97: -3.24 0.29 1.05; O 95: 0.24 1.75 -3.01; O 130: 1.15 0.58 3.57; O 78: 3.16 0.93 -1.88; O 141: -1.77 0.09 3.37; O 90: 0.92 -3.81 -0.20; Ga 42: 0.85 -1.25 3.64", "nuclei": [{"nucleus": "²H of atom 168", "is": "a hydroxyl's H", "neighbours_(and_how_many_O_each_metal_has)": "nearest O at 1.008 and 1.60 Å; its O has Ga at 2.11 Å (6 O), In at 2.18 Å (6 O), In at 2.51 Å (6 O)", "C_Q_MHz": {"r²SCAN": 0.173, "LAK": 0.17, "HSE06": 0.174}, "η": {"r²SCAN": 0.08, "LAK": 0.08, "HSE06": 0.08}}, {"nucleus": "¹⁷O of atom 115", "is": "a hydroxyl's O", "neighbours_(and_how_many_O_each_metal_has)": "Ga at 2.11 Å (6 O), In at 2.18 Å (6 O), In at 2.51 Å (6 O); H at 1.008 Å", "from_the_defect_Å": 1.01, "in_the_perfect_film": "Ga at 1.88 Å (5 O), In at 2.08 Å (6 O), In at 2.22 Å (6 O)", "moved_from_there_Å": 0.3, "in_the_perfect_film_in_r²SCAN": {"C_Q_MHz": 5.18, "η": 0.23}, "C_Q_MHz": {"r²SCAN": -3.37, "LAK": -3.72, "HSE06": -3.33}, "η": {"r²SCAN": 0.78, "LAK": 0.64, "HSE06": 0.84}}, {"nucleus": "¹¹⁵In of atom 10", "is": "the most changed metal within 4 Å", "neighbours": "O at 2.05, 2.06, 2.16, 2.25, 2.37 and 2.51 Å; nearest metal Zn at 3.24 Å", "from_the_defect_Å": 2.63, "in_the_perfect_film": "O at 2.06, 2.09, 2.18, 2.22, 2.43 and 2.44 Å; nearest metal Zn at 3.24 Å", "moved_from_there_Å": 0.22, "in_the_perfect_film_in_r²SCAN": {"C_Q_MHz": -314, "η": 0.93}, "C_Q_MHz": {"r²SCAN": -346, "LAK": -345, "HSE06": -366}, "η": {"r²SCAN": 0.71, "LAK": 0.71, "HSE06": 0.71}}], "other_atoms_within_4_Å": {"columns": "the atom (and its neighbours), its distance from the defect in Å, C_Q in MHz in the perfect film in r²SCAN, the same here in r²SCAN, LAK and HSE06, and η here in r²SCAN", "rows": ["O 118 (InGaZn) 1.60 3.42 -2.50 -2.33 -2.66 0.53", "Ga 37 (6 O, was 5 O) 2.50 9.6 12.8 13.2 13.2 0.68", "In 25 (6 O) 2.54 -258 -130 -128 -135 0.85", "O 88 (InGa2) 2.58 4.77 4.76 4.43 4.94 0.29", "O 108 (InGaZn2) 2.63 1.45 1.48 1.47 1.54 0.63", "Ga 34 (4 O) 2.75 10.0 11.8 11.9 12.3 0.82", "In 20 (5 O) 2.78 186 188 186 199 0.83", "O 81 (InGa2) 2.95 5.74 5.60 5.14 5.89 0.25", "Zn 50 (5 O) 3.13 -18.1 -18.2 -18.6 -18.5 0.60", "O 157 (In3Zn) 3.19 -2.39 2.82 2.73 2.90 0.75", "Zn 60 (5 O) 3.26 -9.6 12.6 12.8 13.1 0.95", "O 113 (In2Zn2) 3.28 2.49 1.95 1.82 2.08 0.70", "O 155 (In2Zn) 3.30 3.51 3.61 3.35 3.84 0.68", "O 97 (In2Ga2Zn) 3.41 -2.49 -2.70 -2.60 -2.79 0.42", "O 95 (In2Zn2) 3.49 3.56 3.20 3.08 3.29 0.73", "O 130 (InGaZn2) 3.79 2.75 2.82 2.71 2.94 0.30", "O 78 (InGaZn2) 3.80 -2.40 -2.62 -2.40 -2.75 0.37", "O 141 (In2GaZn) 3.81 2.96 2.59 2.40 2.72 0.76", "O 90 (In3Zn) 3.92 1.98 2.04 1.86 2.12 0.46", "Ga 42 (4 O) 3.94 16.3 14.4 14.3 15.1 0.62"]}, "run_times": ["r²SCAN ground state, with core levels and field gradients, in VASP, 2 runs (168 to 169 atoms): 657 to 688 s each on 16 vCPUs (AMD EPYC, Intel Xeon).", "LAK ground state, with core levels and field gradients, in VASP (169 atoms): 1,022 s on 16 vCPUs (AMD EPYC).", "HSE06 ground state, with core levels and field gradients, in VASP (169 atoms): 3,546 s on 16 vCPUs (Intel Xeon)."]}